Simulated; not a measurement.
{"film": "amorphous InGaZnO₄ (cooled at 270 K/ps)", "defect": "one added H", "method": "Plane-wave PAW DFT in VASP 6.6.1, with the potentials In_d, Ga_d_GW, Zn, O and H, at 450 eV, in a periodic amorphous cell of about 72 metal atoms, made self-consistent at the one k-point (¼, ¼, ¼). Each run begins with a rough one in PBEsol, which in a charged cell gives a BRMIX warning, as it starts from neutral atoms. Every run is a single point at a structure that r²SCAN relaxed in our DFT code, in a cell that a learned potential had quenched. A defect's structure is a minimum from a search about one site. It needn't be the lowest there, nor its charge the stable one. The cell has one defect for about 100 O, and a uniform background cancels any charge. Its O are matched to the perfect film's by the least movement, which also names any vacant site, and a distance from the defect is from the nearest of that site and its H. r²SCAN and LAK are meta-GGAs, and HSE06 is a screened hybrid. A shift is a core electron's binding energy, as XPS sees it, less its element's mean in the perfect cell. An initial-state shift has no hole, and is that of the depth of r²SCAN's 1s level, for the metals too. A shift with the hole comes from the cost in total energy of taking an electron from one atom's O 1s, In 3d, Ga 2p or Zn 2p shell and out of the cell, while the valence electrons relax, without spin, and the atoms and the other core electrons are held. That cost less the 1s level's depth is set against its mean over eight O, or two atoms of that metal, drawn at random from the perfect cell, and the difference is added to the initial-state shift. A defect's cell is aligned with the perfect one on the levels of the half of the atoms that lie furthest from the defect. The atoms described are any hydroxyl's O, the nearest metal to any H on metal and, where electrons are trapped, the nearby metal or pair of metals whose spheres gain most s electrons in r²SCAN. Beside an H, those must also match the metals that hold the electrons in our DFT code. If that leaves no O or no metal, the most changed one is added, which is that within 4 Å whose 1s level the defect moves most, up or down. In, Ga and Zn count as bonded to O within 2.65, 2.35 and 2.5 Å, and to H within 2.45, 2.2 and 2.25, and H to O within 1.3.", "film's_making": "The film is modelled by 8 cubic, periodic and stoichiometric cells of 168 atoms, with no surface and no hydrogen of their own. A learned potential cooled each from a melt, at 270 K/ps from 1,900 to 700 K, at no pressure. r²SCAN relaxed the cells to zero pressure, though a cube keeps a shear stress of about 1 GPa, and aged them: it put a vacancy (neutral, and +2) or a proton at each O, or a hydride beside each metal atom, relaxed, undid that and relaxed again, and kept any form that was over 0.04 eV lower with no O–O or metal–metal bond. A wider search can still find lower ones. A sputtered or ALD film isn't made so, and its structure may differ.", "known_errors": "An initial-state shift can have the wrong sign beside a defect: in our first 450 or so defects, r²SCAN's hole added 0.4 to 1.0 eV at a hydroxyl, and took 0.3 to 1.0 eV from a metal with trapped electrons, 0.2 ± 0.1 from a hydride's metal and 0.1 ± 0.2 from an O beside a vacancy. Beside a charged defect that was alone, with no free carriers, the shifts would be roughly 0.2 eV higher for each positive charge and lower for each negative one, which can be 100% of them, and that isn't added. The few drawn atoms leave the zero of the shifts with a hole unsure by about 0.04 eV, or 8% of a shift of 0.5 eV. In five defects' cells, a cutoff of 600 eV or four k-points moved r²SCAN's shifts by at most 0.01 eV, or 2% of their mean size. Between gases, such shifts were within about 5% of those of PySCF with all electrons, though each metal had only two or three gases. No larger cell was tried, and no second code has repeated a film.", "lab_check": "Against hydroxyls' measured O 1s shifts in eight crystalline hydroxides and oxyhydroxides, r²SCAN's were 14% (0.16 eV) off on average, mostly too small, which passes our bar of 25%. LAK's and HSE06's were 12% off. In amorphous InGaZnO₄, ZnGa₂O₄ and ZnAl₂O₄, seven separations of O 1s from a metal's line, less the same in that metal's own oxide, were 92% (0.23 eV) off in r²SCAN, which misses that bar, though the sources themselves scatter by 0.1 to 0.3 eV. The shifts of metal–metal bonds in GaSe and InSe had the right sign and were 33% too small, but are too few for a test. No shift at a vacancy or a hydride was checked.", "series": "XPS shifts: added H atoms in amorphous InGaZnO₄ (cooled at 270 K/ps)", "cell": {"name": "cell 6, site 80", "atoms_with_no_defect": "In24 Ga24 Zn24 O96", "side_Å": 12.91, "film's_density_g/cm³": 5.75}, "charge": "+1", "hydrogen_is": "a hydroxyl", "atoms_within_4_Å_of_the_defect_or_described_below,_by_their_numbers_in_this_cell,_xyz_in_Å": "H 168: 0.00 0.00 0.00; O 80: -0.87 0.37 -0.22; Zn 48: -2.20 -0.98 0.54; O 77: -0.17 -0.69 2.52; O 157: 0.48 2.14 1.44; O 124: 1.78 -1.76 -1.05; In 11: -0.99 2.57 -0.02; O 160: 2.30 1.39 -0.80; In 5: -1.61 0.15 -2.34; Ga 42: -0.18 1.11 2.81; O 108: -1.44 -2.68 0.14; In 18: 3.05 -0.57 0.05; Ga 31: 2.26 2.18 0.94; O 87: 0.03 1.31 -3.04; Ga 45: 1.24 2.28 -2.08; O 141: -0.84 -1.75 -2.81; Zn 52: 1.14 -1.50 -2.93; O 88: -3.27 -0.64 -1.15; O 120: -2.32 2.10 -1.68; O 72: 3.21 0.81 1.64; O 156: 0.48 3.59 -1.12; In 2: -0.40 -3.48 1.71", "atoms": [{"line": "O 1s of atom 80", "is": "a hydroxyl's O", "neighbours_(and_how_many_O_each_metal_has)": "Zn at 2.05 Å (4 O), In at 2.22 Å (5 O), In at 2.25 Å (6 O); H at 0.966 Å", "from_the_defect_Å": 0.97, "in_the_perfect_film": "Zn at 1.93 Å (4 O), In at 2.06 Å (5 O), In at 2.13 Å (6 O)", "moved_from_there_Å": 0.1, "initial-state_shift_in_r²SCAN_eV": 1.1, "of_which_the_change_from_the_perfect_film_eV": 1.98, "shift_with_the_hole_eV": {"r²SCAN": 1.81, "LAK": 1.95, "HSE06": 1.83}}, {"line": "In 3d of atom 11", "is": "the most changed metal within 4 Å", "neighbours": "O at 2.00, 2.10, 2.12, 2.18 and 2.22 Å; nearest metal Ga at 3.06 Å", "from_the_defect_Å": 2.76, "in_the_perfect_film": "O at 2.02, 2.06, 2.13, 2.17 and 2.23 Å; nearest metal Ga at 3.05 Å", "moved_from_there_Å": 0.09, "initial-state_shift_in_r²SCAN_eV": 0.11, "of_which_the_change_from_the_perfect_film_eV": 0.58, "shift_with_the_hole_eV": {"r²SCAN": 0.28, "LAK": 0.26, "HSE06": 0.29}}], "other_atoms_within_4_Å": {"columns": "the atom (and its neighbours), its distance from the defect in Å, its initial-state shift in r²SCAN, and the change in that from the perfect film, in eV", "rows": ["Zn 48 (4 O) 2.47 -0.30 0.44", "O 77 (Ga2) 2.62 -0.25 0.03", "O 157 (InGa2) 2.62 0.28 0.31", "O 124 (InGaZn) 2.72 -0.10 0.15", "O 160 (In2Ga2) 2.81 0.56 0.11", "In 5 (6 O) 2.84 -0.24 0.42", "Ga 42 (4 O) 3.02 0.07 0.07", "O 108 (In2Zn) 3.05 -0.34 0.16", "In 18 (5 O) 3.11 -0.07 0.04", "Ga 31 (4 O) 3.28 0.03 0.12", "O 87 (In2Ga) 3.30 -0.01 0.16", "Ga 45 (4 O) 3.33 0.12 0.13", "O 141 (In2Zn2) 3.41 -0.18 0.08", "Zn 52 (5 O) 3.48 -0.09 0.09", "O 88 (In2Zn2) 3.53 -0.14 0.39", "O 120 (In2GaZn) 3.55 0.36 0.43", "O 72 (In2Ga) 3.69 0.14 0.07", "O 156 (InGaZn) 3.79 0.27 0.24", "In 2 (5 O) 3.90 0.32 0.03"]}, "initial-state_shifts_in_r²SCAN_of_the_cell's_95_O_other_than_a_hydroxyl's": {"mean_change_from_the_perfect_film_of_the_11_within_4_Å_eV": 0.19, "greatest_eV": {"here": 0.87, "at_the_same_sites_in_the_perfect_film": 0.85}, "number_over_+0.8_eV": {"here": 1, "at_the_same_sites_in_the_perfect_film": 1}}, "rough_addition_to_the_shifts_beside_the_defect_if_it_were_alone,_with_no_background_or_free_carriers,_as_a_point_charge_in_the_film's_calculated_static_permittivity_eV": 0.21, "mean_seconds_for_one_hole_on_16_vCPUs,_with_the_last_two_starting_from_r²SCAN's_orbitals": {"the start in PBEsol": 262, "r²SCAN": 442, "LAK": 548, "HSE06": 2996}, "run_times": ["r²SCAN ground state, with core levels and field gradients, in VASP, 2 runs (168 to 169 atoms): 521 to 670 s each on 16 vCPUs (AMD EPYC, Intel Xeon).", "single points with a core hole in r²SCAN, then LAK, then HSE06, in VASP, 2 runs (169 atoms): 4,018 to 4,482 s each on 16 vCPUs (AMD EPYC, Intel Xeon).", "LAK ground state, with core levels and field gradients, in VASP (169 atoms): 1,216 s on 16 vCPUs (AMD EPYC).", "HSE06 ground state, with core levels and field gradients, in VASP (169 atoms): 2,961 s on 16 vCPUs (Intel Xeon)."]}